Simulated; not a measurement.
{"formula": "C10H13BiI2O2", "space_group": "C2/c", "property": "orbital make-up of the electronic states", "method": {"name": "r²SCAN+rVV10, with Löwdin's projections of the states", "program": "our DFT code", "known_error": "In our tests on 61 crystals, our DFT code and VASP agreed within 0.05 eV on a centre and 1 point on a share nine times in ten, but another choice of orbitals often changes a share by 10 to 60% of itself, and typically moves a centre by 0.1 eV, or by 0.3 for an early metal's d and 0.7 for a metal's p."}, "notes": ["Our DFT code projects the states on free atoms' orbitals, made orthogonal by Löwdin's method, and our own script averages over energy, so counts and shares are approximate.", "A shell's centre is the mean energy of the middle 80% of its filled states, over all its element's atoms, and its marks are the means around their 10% and 90% points. Its count includes its share of the bonds, so a formally empty shell has one too.", "What a shell has below the lowest energy that is counted, as in the 2s bands of N, O and F, is left out, so its count can be short.", "Energies are from the valence-band top, and states are counted down to −12 eV, or −17 for Bi 6s. A shell may have gaps between its marks, so its centre is a mean and needn't be a level. Weight in a distant band can pull a mark far out, and the centre too.", "The shares of the highest filled and the lowest empty state are means over any states that are degenerate with them. Those within 0.3 eV can differ, since a flatter band nearby can outweigh that state.", "The rest of the states lies in shells that aren't named, such as most elements' outer s, or in no orbital, as between the atoms.", "These states are calculated without spin–orbit coupling, which would split Bi 6p and I 5p.", "The remaining notes are on the crystal's structure and ground state.", "In a crystal of molecules, the gap in r²SCAN+rVV10 was typically 35 to 45% narrower than by G₀W₀ in our tests.", "With spin–orbit coupling a gap in r²SCAN+rVV10 is usually too narrow, so it needn't be nearer the real one than the gap without."], "values": {"filled_shells": {"H 1s": {"electrons_per_atom": 0.7, "centre_eV": -5.58, "lower_mark_eV": -10.0, "upper_mark_eV": -2.4}, "C 2p": {"electrons_per_atom": 2.8, "centre_eV": -5.03, "lower_mark_eV": -8.8, "upper_mark_eV": -1.2}, "Bi 6s": {"electrons_per_atom": 1.9, "centre_eV": -9.59, "lower_mark_eV": -12.5, "upper_mark_eV": -3.4}, "Bi 6p": {"electrons_per_atom": 2.1, "centre_eV": -2.93, "lower_mark_eV": -8.2, "upper_mark_eV": -1.1}, "O 2p": {"electrons_per_atom": 4.2, "centre_eV": -4.9, "lower_mark_eV": -8.1, "upper_mark_eV": -1.8}, "I 5p": {"electrons_per_atom": 5.5, "centre_eV": -0.79, "lower_mark_eV": -2.4, "upper_mark_eV": -0.2}}, "shares_within_0.3_eV_of_the_valence_band_top_percent": {"I 5p": 84, "C 2p": 7, "Bi 6s": 3, "Bi 6p": 2, "O 2p": 2, "H 1s": 1, "the rest": 2}, "shares_within_0.3_eV_of_the_conduction_band_bottom_percent": {"Bi 6p": 64, "C 2p": 9, "I 5p": 9, "O 2p": 5, "H 1s": 2, "the rest": 11}, "shares_of_the_highest_filled_state_percent": {"I 5p": 85, "O 2p": 5, "C 2p": 4, "Bi 6s": 3, "Bi 6p": 1, "H 1s": 1, "the rest": 1}, "shares_of_the_lowest_empty_state_percent": {"Bi 6p": 63, "C 2p": 11, "I 5p": 9, "O 2p": 4, "H 1s": 2, "the rest": 11}}, "structure": {"cell": {"a": 15.158, "b": 11.847, "c": 8.618, "beta": 116.4}, "sites": [["H", "4e", 0, 0.1485, 0.25], ["H", "8f", 0.122, 0.0456, 0.5032], ["H", "8f", 0.1105, 0.1911, 0.1449], ["H", "8f", 0.1751, 0.3779, 0.2244], ["H", "8f", 0.2113, 0.1436, 0.1103], ["H", "8f", 0.225, 0.4428, 0.0938], ["H", "8f", 0.2184, 0.1816, 0.7839], ["C", "4e", 0, 0.0569, 0.25], ["C", "4e", 0, 0.8231, 0.25], ["C", "8f", 0.069, 0.0012, 0.8924], ["C", "8f", 0.0686, 0.1188, 0.8932], ["C", "8f", 0.1386, 0.1834, 0.0479], ["C", "8f", 0.2123, 0.363, 0.1427], ["Bi", "4e", 0, 0.6347, 0.25], ["O", "8f", 0.1508, 0.2956, 0.9953], ["I", "8f", 0.0976, 0.3523, 0.5066]], "relaxed_in": "r²SCAN+rVV10", "starting_structure": "a measured one from the Crystallography Open Database"}, "ground_state": {"method": "r²SCAN+rVV10", "program": "our DFT code", "energy_above_hull_meV_per_atom": 194, "magnetic_order": "none"}, "run_times": {"this_property": ["Our DFT code, r²SCAN+rVV10 single point with density of states (56 atoms, 36 k-points, 7×7×7 k-mesh for the density of states): 2.6 min on 16 vCPUs (Intel Xeon)."]}}